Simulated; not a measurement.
{"step": "Al(CH3CH(CH2)CH3)2(iPr-amd)* → Al(CH3CH(CH2)CH3)2* + iPr-amd*", "abbreviations": {"CH3CH(CH2)CH3": "isobutyl, C4H9", "iPr-amd": "N,N'-diisopropylacetamidinate, C8H17N2"}, "face": "CoAl(110)", "about": "Part of a network of reactions for the thermal atomic layer deposition of CoAl on itself. The slab was cut from the crystal at rev-vdW-DF2's lattice (a = 2.839 Å), and is 6.2 Å thick, with its lowest 50% of atoms held and Al and Co outermost. It's the face that NiAl and RhAl have lowest in rev-vdW-DF2, and its surface energy is 5% above that of CoAl's own lowest, (210), at the middle of the film's range of chemical potentials. In rev-vdW-DF2's tests of this slab with Cl, CO and an adatom, a finer k-mesh than the energies' moved an energy of adsorption by up to 0.02 eV (0.8%), a wider cell (where the site was the same) by 0.006 eV (0.3%), and more held layers by 0.04 eV (1.9%), where the percentages are of those energies' mean size. The clean slab has no moment in rev-vdW-DF2, but r²SCAN+rVV10 has a magnetic state that is 41 meV an atom lower, which isn't used.", "method": "Plane-wave PAW DFT in our DFT code. rev-vdW-DF2 made the structures and vibrations, from starts that learned potentials proposed, and r²SCAN+rVV10, optB88-vdW and RPBE are single points on those structures. optB88-vdW is close kin to rev-vdW-DF2, so their agreement shows little, and RPBE has no dispersion, so it binds large fragments too weakly. A star marks what is adsorbed. Each fragment is alone in its cell on a clean face, where a film that grows is crowded and rough. Energies are electronic, with no zero-point energy unless they say so. The slab is Al56Co56, with its lowest 56 atoms held, in a cell of 1.60 nm² by 25 Å, with a dipole correction. Its k-mesh is 2×2 shifted for structures and 2×2 shifted for energies, which are extrapolated from a Gaussian smearing of 0.2 eV. Each energy had a search for lower electronic states. rev-vdW-DF2's also tested for a magnet, and the other methods have spin only where it found one. Wavenumbers are with the slab held still, so by the reduced mass the stretch of a bond to one of its atoms is too low, by up to about half where that atom is much the lighter. Reactants and products are each at their lowest found, and apart, from runs that aren't among those timed here. Free molecules and solids were relaxed in rev-vdW-DF2 too, in cells and meshes of their own, and each method has one cutoff for them and the slab. Atoms count as bonded within 1.22 times the sum of their covalent radii plus 0.1 Å, and hollows of different stacking aren't told apart.", "search": "The learned potential PET-MAD began 32 scans, and refined the lowest, which it also tried at 24 other places. Another learned potential climbed from 32 copies of the lowest tops. DFT tried 3 of the lowest paths, and a lower one may exist. Moves between sites and conformers are taken to be faster than the step. One calculator jumped between all these structures, which is the likely cause of any warning on its trajectory's energy.", "known_errors": ["Against 15 barriers of small molecules on Ru, Rh, Ir and NiAl, derived from measurements (three are those of functionals that match molecular beams, one of them RPBE), the mean absolute error was 0.41 eV (46% of the mean size) in rev-vdW-DF2, 0.50 (55%) in r²SCAN+rVV10, 0.35 (39%) in optB88-vdW and 0.16 (18%) in RPBE. On average rev-vdW-DF2 put the 7 from the gas 0.56 eV (77%) too low, the 5 splittings on the surface 0.29 eV (31%) too low and the 3 recombinations 0.28 eV (22%) too high. In rev-vdW-DF2, 29 differences between them of over 0.2 eV (0.87 on average) were 58% off, and 86% had the right sign. So rev-vdW-DF2 missed our pass mark (0.2 eV and 25%, with differences under 50% off and 85% right in sign). RPBE met it. Trends between faces are barely tested. No measured case had a halogen, a precursor or a large ligand, or was on Mo or a silicide.", "In all 26 whole reactions that were checked against tabulated enthalpies (of metal halides, carbonyls and RuO₄), all four methods put the way from the gaseous precursor to the film too far uphill, by a mean 1.6 to 1.9 eV a molecule (47% to 57% of the mean size). Their spread doesn't show this error, and how it's shared among the steps is unknown.", "A random 162 steps were searched again on PET-MAD alone, about three times as hard and from another seed. In rev-vdW-DF2 its top was over 0.1 eV lower (about 14% of a typical barrier) in 24, and that much higher in 11. Only 10 of the lower ones were converged saddles that lead to the products, and those were at most 0.5 eV lower.", "As a test of the program alone, VASP made r²SCAN+rVV10 single points on the same structures for 1099 steps of smaller fragments without spin. Its barriers differed from our DFT code's by a mean 0.004 eV (0.6% of their mean size), and by at most 0.03."], "outcome": "The top is a saddle that was converged on DFT's forces, with a negative curvature along its mode. DFT relaxations from its two sides gave the structures before and after it. Those could stop at 0.05 eV/Å, so either may be a shelf and no true minimum.", "top_above_the_reactants_eV": {"r²SCAN+rVV10": 0.79, "optB88-vdW": 0.65, "RPBE": 0.24}, "top_above_the_free_molecule_eV": {"r²SCAN+rVV10": -1.15, "optB88-vdW": -1.1, "RPBE": 1.92, "signs": "differ, but only by RPBE's"}, "reaction_energy_eV": {"rev-vdW-DF2": -0.57, "r²SCAN+rVV10": -0.68, "optB88-vdW": -0.45, "RPBE": -0.6, "range": "0.23 eV, 40% of their mean size (0.23 eV without RPBE)", "signs": "agree"}, "rates": {"about": "By transition-state theory, at kT/h over the highest in free energy of the top and the two sides, with no tunnelling, diffusion or count of equivalent paths. Where two fragments meet, a constant is per site, and is to be multiplied by both coverages. The adsorbate's atoms vibrate harmonically on a rigid slab, with imaginary modes and those under 50 cm⁻¹ raised to that, which understates the entropy of what is loosely bound.", "°C": [200, 300, 400], "forward": {"rev-vdW-DF2_zero_point_change_to_the_top_eV": 0.05, "rev-vdW-DF2_prefactor_over_the_top_at_300_°C_per_s": "3.5e+13", "log10_rate_constant_per_s": {"rev-vdW-DF2": [5.6, 7.0, 8.0], "r²SCAN+rVV10": [4.6, 6.2, 7.3], "optB88-vdW": [6.0, 7.4, 8.3], "RPBE": [10.4, 10.9, 11.4], "range": [5.8, 4.7, 4.1], "range_without_RPBE": [1.4, 1.2, 1.0]}}, "backward": {"rev-vdW-DF2_zero_point_change_to_the_top_eV": 0.12, "rev-vdW-DF2_prefactor_over_the_top_at_300_°C_per_s": "1.1e+13", "log10_rate_constant_per_s": {"rev-vdW-DF2": [-1.7, 0.9, 2.7], "r²SCAN+rVV10": [-3.9, -0.9, 1.1], "optB88-vdW": [0.1, 2.4, 4.0], "RPBE": [2.8, 4.6, 5.9], "range": [6.7, 5.5, 4.8], "range_without_RPBE": [4.0, 3.3, 2.9]}}, "from_the_gas": {"about": "Of an ideal gas that is trapped at every collision, and then either leaves or takes this step, on 15 sites a nm².", "collisions_per_site_and_s_at_10_Pa": [4800.0, 4400.0, 4000.0], "log10_chance_per_collision": {"rev-vdW-DF2": [0.0, -0.7, -1.8], "r²SCAN+rVV10": [0.0, 0.0, -0.5], "optB88-vdW": [0.0, -0.1, -0.8], "RPBE": [-29.6, -26.0, -23.4], "range": [29.6, 26.0, 22.9], "range_without_RPBE": [0.0, 0.7, 1.3]}}}, "in_rev-vdW-DF2": {"apart": {"Al(CH3CH(CH2)CH3)2(iPr-amd)*": "Al to 1 Al and 1 Co; N to 1 Co; H to 1 Co; N to 1 Al", "Al(CH3CH(CH2)CH3)2*": "Al to 1 Co", "iPr-amd*": "C to 1 Co; N to 1 Al and 1 Co (×2)"}, "along_the_path": {"before": {"eV_against_the_top_on_the_structures_mesh": -0.02, "parting_Al1–N44_Å": 2.2, "bonded": "Al to 1 Al and 1 Co; N to 1 Co; N to 1 Al"}, "top": {"eV_against_the_top_on_the_structures_mesh": 0.0, "parting_Al1–N44_Å": 2.48, "bonded": "Al to 2 Al and 1 Co; N to 1 Co; N to 1 Al"}, "after": {"eV_against_the_top_on_the_structures_mesh": -0.61, "parting_Al1–N44_Å": 5.04, "bonded": "Al to 2 Al and 2 Co; N to 1 Co; N to 1 Al and 1 Co"}}, "at_the_top": {"bonds_to_the_slab_Å": {"Al1–Co(s)": [2.43], "Al1–Al(s)": [3.07, 3.17], "N33–Co(s)": [2.03], "N44–Al(s)": [2.01]}, "own_bonds_Å": {"Al1–C2": 2.04, "C2–C5": 1.54, "C5–C7": 1.53, "C5–C11": 1.53, "Al1–C15": 2.02, "C15–C18": 1.54, "C18–C20": 1.52, "C18–C24": 1.53, "C28–C32": 1.51, "C32–N33": 1.32, "N33–C34": 1.5, "C34–C36": 1.54, "C34–C40": 1.52, "Al1–N44": 2.48, "C32–N44": 1.38, "N44–C45": 1.51, "C45–C47": 1.53, "C45–C51": 1.53}, "bader_charge_e": -0.29, "bader_charges_e": {"Al1": 2.04, "C2": -0.64, "C5": 0.09, "C7": 0.02, "C11": 0.03, "C15": -0.64, "C18": 0.09, "C20": 0.01, "C24": 0.02, "C28": 0.02, "N33": -1.08, "C34": 0.31, "C36": 0.02, "C40": 0.01, "N44": -1.37, "C45": 0.29, "C47": 0.01, "C51": -0.0}, "work_function_eV": {"clean": 5.01, "with_it": 4.13}, "d_band_centre_of_the_bonded_atoms_when_clean_eV": -0.72, "largest_move_of_a_slab_atom_Å": 0.27, "wavenumbers_cm-1": "72i 38 45 55 64 69 72 77 86 89 103 105 110 123 129 143 146 159 165 179 208 215 222 226 230 233 249 256 258 277 282 300 311 320 332 340 350 376 386 394 402 405 420 423 435 495 540 568 585 602 613 658 702 755 778 808 817 857 889 895 896 898 909 922 924 930 936 941 948 982 999 1006 1006 1011 1044 1049 1100 1107 1118 1119 1136 1139 1144 1147 1150 1162 1190 1196 1250 1261 1293 1296 1301 1303 1306 1312 1314 1341 1342 1346 1352 1352 1353 1366 1367 1369 1374 1382 1391 1409 1413 1417 1423 1424 1429 1432 1435 1439 1441 1443 1444 1449 1450 1456 1456 1464 1493 2665 2732 2793 2835 2858 2892 2899 2904 2910 2919 2920 2921 2929 2938 2944 2947 2963 2974 2976 2980 2984 2986 2988 2992 2997 3001 3002 3006 3008 3013 3020 3032 3058 3064 3097", "structure_Å": "Al1 0.00 0.00 2.25; C2 0.74 -1.68 3.14; H3 1.81 -1.40 2.98; H4 0.61 -2.53 2.45; C5 0.61 -2.24 4.57; H6 -0.32 -2.84 4.61; C7 1.77 -3.21 4.86; H8 1.64 -3.73 5.82; H9 1.85 -3.97 4.06; H10 2.72 -2.66 4.89; C11 0.52 -1.20 5.69; H12 -0.29 -0.47 5.51; H13 0.34 -1.68 6.66; H14 1.46 -0.63 5.77; C15 0.54 1.56 3.42; H16 0.34 2.54 2.96; H17 -0.15 1.48 4.28; C18 1.97 1.55 3.97; H19 2.28 0.52 4.21; C20 2.96 2.09 2.95; H21 4.01 1.98 3.25; H22 2.84 1.56 1.97; H23 2.77 3.16 2.75; C24 2.08 2.37 5.27; H25 1.42 1.96 6.05; H26 3.11 2.38 5.66; H27 1.78 3.41 5.08; C28 -2.66 1.94 4.34; H29 -3.70 2.11 4.63; H30 -2.32 1.01 4.80; H31 -2.06 2.76 4.76; C32 -2.51 1.87 2.84; N33 -2.47 2.95 2.08; C34 -2.53 4.30 2.75; H35 -2.72 4.98 1.90; C36 -3.76 4.55 3.63; H37 -4.63 3.98 3.28; H38 -4.03 5.62 3.55; H39 -3.60 4.33 4.70; C40 -1.21 4.77 3.33; H41 -0.88 4.21 4.22; H42 -0.41 4.69 2.57; H43 -1.29 5.83 3.61; N44 -2.40 0.61 2.27; C45 -3.25 -0.50 2.82; H46 -3.28 -1.21 1.95; C47 -2.68 -1.36 3.94; H48 -1.66 -1.67 3.71; H49 -2.70 -0.88 4.93; H50 -3.30 -2.27 4.02; C51 -4.69 -0.08 3.11; H52 -5.35 -0.96 3.08; H53 -4.80 0.38 4.11; H54 -5.07 0.64 2.36; Al(s) -2.28 0.54 0.26; Al(s) 0.00 2.20 -0.04; Co(s) 0.01 -0.24 -0.17; Co(s) -2.35 3.01 0.06"}}, "notes": ["Whatever has over nine atoms other than H is in a wider cell than the rest. Each energy is taken against its own cell's clean slab.", "In RPBE the reactant lies above the free molecule at this structure, so that method's rates here mean little.", "No barrier was sought between the gas and its adsorbed state."], "run_times": ["a search for a fragment's poses with the learned potential PET-MAD (166 atoms): 2,844 s on 16 vCPUs (Intel Xeon).", "a search for a step's saddles with the learned potential PET-MAD (166 atoms): 3,198 s on 16 vCPUs (AMD EPYC).", "rev-vdW-DF2 search for a saddle and its ends in our DFT code, with the learned potential PET-MAD choosing the steps, 3 runs (166 atoms): 511 to 3,671 s each on 16 vCPUs (AMD EPYC, Intel Xeon).", "rev-vdW-DF2 relaxation of a slab in our DFT code (112 atoms): 90 s on 16 vCPUs (AMD EPYC).", "rev-vdW-DF2 single point on a slab in our DFT code, with a search for lower electronic states, 3 runs (112 to 166 atoms): 39 to 2,446 s each on 16 vCPUs (AMD EPYC, Intel Xeon).", "r²SCAN+rVV10 single point on a slab in our DFT code, with a search for lower electronic states, 2 runs (112 to 166 atoms): 192 to 229 s each on 16 vCPUs (AMD EPYC).", "optB88-vdW single point on a slab in our DFT code, with a search for lower electronic states, 2 runs (112 to 166 atoms): 59 to 120 s each on 16 vCPUs (AMD EPYC, Intel Xeon).", "RPBE single point on a slab in our DFT code, with a search for lower electronic states, 2 runs (112 to 166 atoms): 37 to 43 s each on 16 vCPUs (AMD EPYC).", "searches for saddles and their ends with a learned potential, and not DFT (166 atoms): 37 s on one shared H100.", "rev-vdW-DF2 relaxation of a held top in our DFT code, with the learned potential PET-MAD choosing the steps (166 atoms): 259 s on 16 vCPUs (AMD EPYC).", "rev-vdW-DF2 force constants of an adsorbate by finite differences in our DFT code, 9 runs (166 atoms): 815 to 3,818 s each on 16 vCPUs (AMD EPYC, Intel Xeon)."]}